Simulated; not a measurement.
{"series": "Al(N(CH3)2)Cl2*, on the clean faces of conductors", "what_changes": "the face", "about": "These values are gathered from the members' own records, and the series may have further members that aren't given here. A pair of members is compared in the methods that have both. The methods disagree on it if two put it in opposite orders, each by more than any stated margin, and it's otherwise too close to tell if one is within that margin. Signs are counted likewise. A percentage is null where the mean size is within the margin. Agreement between methods doesn't show that they're right.", "quantities": [{"quantity": "the energy of Al(N(CH3)2)Cl2(g) → Al(N(CH3)2)Cl2*, in eV", "methods_and_checks": ["Plane-wave PAW DFT. rev-vdW-DF2 made the structures and vibrations, from starts that learned potentials proposed, and r²SCAN+rVV10, optB88-vdW and RPBE are single points on those structures. optB88-vdW is close kin to rev-vdW-DF2, so their agreement shows little, and RPBE has no dispersion, so it binds large fragments too weakly. A star marks what is adsorbed. Each fragment is alone in its cell on a clean face, where a film that grows is crowded and rough. Energies are electronic, with no zero-point energy unless they say so. Against 9 binding energies of H, O and small molecules on Ru, Rh and Ir, derived from measurements, the mean absolute error was 0.33 eV (29% of the mean size) in rev-vdW-DF2, 0.49 (43%) in r²SCAN+rVV10, 0.33 (29%) in optB88-vdW and 0.29 (25%) in RPBE. In rev-vdW-DF2, all of them were too strong. RPBE's error is mostly that of NH₃ and two alkanes, which it binds too weakly or not at all. In rev-vdW-DF2, 7 differences between them of over 0.2 eV (0.61 on average) were 25% off, and 100% had the right sign. So rev-vdW-DF2 missed our pass mark (0.2 eV and 25%, with differences under 50% off and 85% right in sign). Trends between faces are barely tested. No measured case had a halogen, a precursor or a large ligand, or was on Mo or a compound. In all 26 whole reactions that were checked against tabulated enthalpies (of metal halides, carbonyls and RuO₄), all four methods put the way from the gaseous precursor to the film too far uphill, by a mean 1.6 to 1.9 eV a molecule (47% to 57% of the mean size). Their spread doesn't show this error, and how it's shared among the steps is unknown."], "members": [{"member": "Al₃Sc(111)", "rev-vdW-DF2": -2.03, "r²SCAN+rVV10": -2.13, "optB88-vdW": -2.11, "RPBE": -0.82}, {"member": "Al₃Ta(110)", "rev-vdW-DF2": -2.74, "r²SCAN+rVV10": -2.91, "optB88-vdW": -2.74, "RPBE": -1.52}, {"member": "Al₃Ti(110)", "rev-vdW-DF2": -2.48, "r²SCAN+rVV10": -2.61, "optB88-vdW": -2.48, "RPBE": -1.29}, {"member": "CoAl(110)", "note": "In DFT 1 of its 5 starts didn't stay whole, and the lowest of those became Al(N(CH3)2)Cl* + Cl*, so this minimum may be a high and short-lived one, whose energy is no guide to how strongly the face binds it.", "rev-vdW-DF2": -2.32, "r²SCAN+rVV10": -2.53, "optB88-vdW": -2.35, "RPBE": -0.94}, {"member": "IrAl(110)", "rev-vdW-DF2": -2.57, "r²SCAN+rVV10": -2.82, "optB88-vdW": -2.61, "RPBE": -1.19}, {"member": "NiAl(100)", "rev-vdW-DF2": -3.08, "r²SCAN+rVV10": -3.28, "optB88-vdW": -3.16, "RPBE": -1.86}, {"member": "NiAl(110)", "rev-vdW-DF2": -2.18, "r²SCAN+rVV10": -2.35, "optB88-vdW": -2.26, "RPBE": -0.91}, {"member": "Ni₂Al₃(10-11)", "rev-vdW-DF2": -2.89, "r²SCAN+rVV10": -3.03, "optB88-vdW": -2.99, "RPBE": -1.78}, {"member": "RhAl(110)", "rev-vdW-DF2": -2.37, "r²SCAN+rVV10": -2.6, "optB88-vdW": -2.42, "RPBE": -1.0}, {"member": "RuAl(100)", "rev-vdW-DF2": -2.9, "r²SCAN+rVV10": -3.06, "optB88-vdW": -2.96, "RPBE": -1.67}, {"member": "RuAl(110)", "rev-vdW-DF2": -2.65, "r²SCAN+rVV10": -3.0, "optB88-vdW": -2.6, "RPBE": -1.09}, {"member": "γ-TiAl(110)", "rev-vdW-DF2": -2.45, "r²SCAN+rVV10": -2.61, "optB88-vdW": -2.47, "RPBE": -1.33}, {"member": "η₂-CuAl(001)", "rev-vdW-DF2": -2.65, "r²SCAN+rVV10": -2.87, "optB88-vdW": -2.74, "RPBE": -1.49}, {"member": "θ-CuAl₂(001)", "rev-vdW-DF2": -2.28, "r²SCAN+rVV10": -2.46, "optB88-vdW": -2.37, "RPBE": -1.18}, {"member": "θ-CuAl₂(101)", "rev-vdW-DF2": -2.12, "r²SCAN+rVV10": -2.41, "optB88-vdW": -2.2, "RPBE": -0.95}], "agreement": {"margin": 0.05, "all methods but RPBE": {"on_each_member's_sign": {"agree": 15, "disagree": 0}, "on_each_pair's_order": {"agree": 90, "disagree": 3, "too_close_to_tell": 12}}, "all methods": {"on_each_member's_sign": {"agree": 15, "disagree": 0}, "on_each_pair's_order": {"agree": 81, "disagree": 11, "too_close_to_tell": 13}}, "r²SCAN+rVV10 against rev-vdW-DF2": {"on_each_member's_sign": {"agree": 15, "disagree": 0}, "on_each_pair's_order": {"agree": 92, "disagree": 2, "too_close_to_tell": 11}, "mean_difference": -0.197, "mean_absolute_difference_as_percent_of_the_mean_size": 7.8, "mean_absolute_difference_in_changes_between_members_as_percent_of_their_mean_size": 20.1}, "optB88-vdW against rev-vdW-DF2": {"on_each_member's_sign": {"agree": 15, "disagree": 0}, "on_each_pair's_order": {"agree": 96, "disagree": 0, "too_close_to_tell": 9}, "mean_difference": -0.05, "mean_absolute_difference_as_percent_of_the_mean_size": 2.3, "mean_absolute_difference_in_changes_between_members_as_percent_of_their_mean_size": 13.3}, "RPBE against rev-vdW-DF2": {"on_each_member's_sign": {"agree": 15, "disagree": 0}, "on_each_pair's_order": {"agree": 87, "disagree": 7, "too_close_to_tell": 11}, "mean_difference": 1.25, "mean_absolute_difference_as_percent_of_the_mean_size": 49.6, "mean_absolute_difference_in_changes_between_members_as_percent_of_their_mean_size": 38.6}}}]}